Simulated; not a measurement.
{"material": "amorphous SiO₂/largely crystalline HfO₂ with an oxide layer of 75% Pb and 25% V", "family": "dipole layers between amorphous silica and largely crystalline hafnia", "design": {"dopant": "Pb", "codopant": "V", "share": 25}, "added_cations_1e14_per_cm2": {"Pb": 5.44, "V": 1.81}, "method": "Learned potentials made this structure. NEP89 quenched the two films, and PET-MAD relaxed them, and then, with every mass set to 25 u, melted the middle of the stack at 5000 K, held it at 3200 K for 4.5 ps, cooled it to 1400 K in 9 ps and then to 100 K, and relaxed it. r²SCAN at 500 eV (PAW, Γ point, dipole correction) then relaxed it for up to 12 steps, towards 0.12 eV/Å. Atoms tagged 0 stayed where the potentials put them, and those tagged 2 moved as one body. The undoped stacks' and crystalline oxides' values were calculated beforehand in the DFT code, with the same PAW files. A threshold shift is the vacuum step of a blank, which is the same stack with a layer of HfO₂, less this stack's.", "check_against_measurements": "This method missed its check: for six elements, differences between mean shifts were 0.32 V off, where 0.25 was allowed and predicting no change gives 0.44. That supports a large change's direction, and not its size. The other quantities are unchecked. No measured shift was compared for Pb. No measured shift was compared for V.", "limits": "There is no silicon channel, gate metal or fixed charge, and the layer was put at the interface by hand. The potentials have no explicit long-range electrostatics. PET-MAD's energies favour large dipoles more than r²SCAN's do, so it probably exaggerates differences between layers. The slab's free faces can set its gap. The melt's height is fixed by an assumed volume for each oxide, which the added thickness mostly repeats.", "note": "This is one small glass. Its step scatters from glass to glass by 0.6 to 1.2 V, depending on the layer, so only the mean of many is a prediction. A state's shares are as the DFT code divides it among the atoms, and another division would give other shares.", "zero_of_the_shifts": "The blank only adds HfO₂ to HfO₂, which should shift nothing, yet its vacuum step lies 0.26 ± 0.05 V from that of the stack with no layer, for an unknown cause. So the zero of these shifts is unsure by about that much, and those from the blank were mostly more negative than the measured ones.", "threshold_shift_of_all_cells_V": {"mean": -0.784, "standard_error": 0.07, "cells": 127, "mean_from_the_stack_with_no_layer": -0.523}, "r2SCAN": {"vacuum_step_hafnia_less_silica_eV": -1.068, "slab_gap_eV": 2.656, "highest_filled_state_shares": {"O": 0.9, "Si": 0.0, "Hf": 0.04, "Pb": 0.06, "V": 0.0}, "lowest_empty_state_shares": {"O": 0.27, "Si": 0.0, "Hf": 0.02, "Pb": 0.03, "V": 0.68}, "threshold_shift_V": -0.271, "largest_force_left_eV_per_angstrom": 0.136, "dopants": {"Pb": {"effective_coordination_number": 3.23, "oxygen_bond_angstrom": 2.302, "share_of_its_oxygens_on_Si": 0.28, "share_of_its_oxygens_on_Hf": 0.61}, "V": {"effective_coordination_number": 3.93, "oxygen_bond_angstrom": 1.722, "share_of_its_oxygens_on_Si": 0.12, "share_of_its_oxygens_on_Hf": 0.62}}, "Si_O_Si_bridges": 45, "oxygens_on_one_Si": 6, "O_O_bonds": 0}, "structure_from_the_learned_potentials": {"cell_angstrom": [10.5, 10.5, 30.0], "elements": "O Si O O O O Si O O O Si O O O Si O O Si O Si O Si O O O Si O Si Si O Si Si O O O O Si O O O O O Si O O O O O Si Si Si Si O O O O O O O O Si O O Si Si Si O O Si O Si O Hf O O O Hf Hf Hf O O O Hf Hf O O O Hf Hf O O Hf O O O O Hf O O Hf Hf Hf O O O O O O Hf O Hf O O O O O Hf O Hf Hf O Hf O Hf O O O O O O Hf O Hf O O O O O Hf Hf O O O O O Pb Pb Pb O O V O O Pb O O O O O Pb V O Pb", "tags": "1010111101100101101110101000101111011100001000010010101001000001011011002222222111221221121211111221122211222111212121212121212122112212121112111111111111111111111", "positions_angstrom": [[0.554, 3.108, 13.73], [9.276, 6.598, 8.871], [1.944, 8.585, 12.684], [2.996, 5.014, 5.154], [5.719, 5.839, 12.698], [10.106, 7.334, 12.308], [2.69, 5.075, 12.158], [6.642, 0.764, 13.268], [1.563, 6.036, 6.885], [8.611, 6.368, 10.352], [0.968, 7.415, 13.205], [9.256, 2.443, 7.438], [2.486, 1.594, 8.878], [6.857, 8.671, 13.025], [8.118, 1.306, 7.327], [7.006, 2.262, 11.093], [3.526, 6.189, 11.354], [5.619, 5.34, 8.425], [2.555, 0.285, 11.204], [3.372, 0.621, 9.857], [8.585, 2.4, 13.181], [3.418, 9.474, 7.408], [6.078, 3.325, 13.335], [8.483, 7.932, 8.352], [4.433, 9.514, 12.458], [4.455, 5.193, 5.857], [5.246, 6.572, 5.494], [1.819, 4.564, 6.221], [5.882, 9.112, 11.804], [4.248, 5.209, 7.514], [2.86, 9.953, 12.586], [0.788, 3.832, 10.331], [3.669, 4.325, 13.263], [1.643, 5.928, 13.073], [0.328, 7.123, 8.817], [9.222, 4.829, 12.595], [7.023, 2.196, 12.716], [2.233, 3.88, 11.128], [0.644, 3.569, 8.725], [4.739, 2.2, 7.571], [10.146, 8.079, 6.443], [4.772, 8.794, 6.832], [9.643, 5.979, 11.54], [6.522, 4.073, 7.906], [7.016, 1.912, 6.293], [3.622, 9.763, 9.01], [6.17, 6.789, 7.952], [6.628, 10.114, 10.748], [5.922, 2.996, 6.815], [5.887, 7.631, 6.579], [6.445, 1.106, 10.105], [8.675, 8.676, 6.927], [2.522, 0.352, 13.857], [8.685, 10.321, 6.976], [10.297, 2.865, 11.18], [0.257, 4.085, 6.118], [2.465, 3.141, 6.742], [0.357, 5.364, 10.653], [2.119, 8.528, 7.261], [7.323, 1.287, 8.742], [10.026, 3.853, 7.571], [3.101, 0.407, 6.675], [5.366, 3.873, 5.555], [5.14, 6.297, 11.234], [0.922, 7.451, 7.324], [9.851, 3.297, 12.715], [4.825, 1.306, 10.101], [9.201, 5.213, 7.972], [5.254, 4.634, 13.697], [5.53, 5.291, 10.023], [3.167, 1.871, 7.423], [7.318, 8.254, 6.089], [9.714, 2.412, 23.317], [8.359, 9.415, 24.777], [3.109, 5.911, 24.787], [8.359, 5.911, 24.779], [9.727, 5.91, 23.31], [7.058, 4.159, 24.416], [9.727, 9.412, 23.308], [7.33, 5.803, 20.588], [4.89, 9.493, 21.237], [4.617, 7.746, 19.429], [1.812, 7.661, 24.417], [7.064, 7.662, 24.408], [6.522, 2.268, 16.897], [8.301, 0.675, 22.827], [5.909, 2.413, 24.845], [5.489, 4.243, 17.195], [6.213, 7.684, 20.646], [3.051, 4.154, 22.836], [2.452, 3.917, 19.694], [1.804, 0.663, 24.424], [2.611, 9.307, 17.733], [2.073, 9.248, 20.685], [2.403, 1.004, 19.528], [4.86, 2.413, 21.257], [3.644, 9.577, 19.447], [0.657, 2.412, 24.846], [5.58, 4.159, 23.032], [3.548, 5.766, 19.675], [0.87, 0.508, 20.793], [4.475, 5.912, 23.314], [0.331, 4.159, 23.034], [5.919, 5.917, 24.837], [7.355, 9.497, 20.805], [7.327, 2.446, 20.398], [3.063, 7.664, 22.833], [5.579, 0.666, 23.032], [4.462, 2.413, 23.323], [5.199, 10.129, 16.93], [3.814, 2.456, 19.293], [2.008, 5.895, 21.169], [5.92, 9.41, 24.838], [5.147, 4.138, 19.368], [5.59, 7.663, 23.02], [8.213, 7.755, 15.195], [7.058, 0.664, 24.416], [4.902, 5.901, 21.241], [4.474, 9.413, 23.316], [8.826, 9.317, 19.375], [3.1, 2.414, 24.805], [0.916, 7.528, 20.719], [8.302, 4.152, 22.828], [6.33, 4.124, 20.991], [0.668, 5.915, 24.841], [9.995, 7.657, 19.302], [3.108, 9.414, 24.788], [0.137, 2.378, 21.213], [0.331, 0.666, 23.033], [3.05, 0.675, 22.838], [0.726, 4.295, 20.769], [7.459, 10.302, 15.683], [1.806, 4.159, 24.423], [8.351, 2.413, 24.796], [4.0, 2.867, 17.407], [0.341, 7.662, 23.024], [7.394, 4.729, 17.981], [8.314, 7.664, 22.823], [6.242, 0.7, 20.884], [8.716, 5.998, 19.028], [7.467, 7.75, 18.989], [0.667, 9.409, 24.84], [9.983, 5.937, 21.203], [10.036, 9.421, 21.197], [5.377, 4.928, 15.263], [2.436, 2.415, 14.597], [8.51, 10.158, 13.612], [6.024, 8.414, 15.132], [4.138, 5.72, 17.67], [0.517, 7.645, 14.762], [6.596, 0.508, 16.983], [7.575, 0.203, 18.432], [2.026, 6.94, 18.988], [2.544, 7.165, 16.865], [4.994, 0.687, 19.323], [9.987, 4.39, 19.198], [5.596, 7.783, 10.902], [9.849, 9.08, 16.981], [9.585, 6.371, 17.045], [1.034, 0.207, 17.189], [9.664, 7.677, 15.999], [10.308, 0.315, 19.101], [8.573, 2.68, 18.351]]}, "structure_after_r2SCAN": {"cell_angstrom": [10.5, 10.5, 30.0], "elements": "O Si O O O O Si O O O Si O O O Si O O Si O Si O Si O O O Si O Si Si O Si Si O O O O Si O O O O O Si O O O O O Si Si Si Si O O O O O O O O Si O O Si Si Si O O Si O Si O Hf O O O Hf Hf Hf O O O Hf Hf O O O Hf Hf O O Hf O O O O Hf O O Hf Hf Hf O O O O O O Hf O Hf O O O O O Hf O Hf Hf O Hf O Hf O O O O O O Hf O Hf O O O O O Hf Hf O O O O O Pb Pb Pb O O V O O Pb O O O O O Pb V O Pb", "tags": "1010111101100101101110101000101111011100001000010010101001000001011011002222222111221221121211111221122211222111212121212121212122112212121112111111111111111111111", "positions_angstrom": [[0.633, 3.161, 13.746], [9.276, 6.598, 8.871], [2.074, 8.586, 12.689], [2.996, 5.014, 5.154], [5.828, 5.719, 12.634], [10.232, 7.362, 12.243], [2.763, 5.031, 12.134], [6.829, 0.649, 13.304], [1.563, 6.036, 6.885], [8.649, 6.37, 10.365], [1.089, 7.406, 13.145], [9.256, 2.443, 7.438], [2.486, 1.594, 8.878], [6.955, 8.549, 12.976], [8.118, 1.306, 7.327], [7.171, 2.127, 11.1], [3.601, 6.153, 11.343], [5.619, 5.34, 8.425], [2.628, 0.293, 11.223], [3.407, 0.63, 9.856], [8.644, 2.459, 13.246], [3.418, 9.474, 7.408], [6.015, 3.101, 13.163], [8.483, 7.932, 8.352], [4.54, 9.494, 12.439], [4.455, 5.193, 5.857], [5.246, 6.572, 5.494], [1.819, 4.564, 6.221], [5.968, 9.048, 11.787], [4.248, 5.209, 7.514], [2.982, 9.961, 12.59], [0.82, 3.829, 10.329], [3.736, 4.284, 13.245], [1.732, 5.908, 13.035], [0.328, 7.123, 8.817], [9.303, 4.876, 12.616], [7.154, 2.079, 12.716], [2.286, 3.86, 11.09], [0.644, 3.569, 8.725], [4.739, 2.2, 7.571], [10.146, 8.079, 6.443], [4.772, 8.794, 6.832], [9.713, 5.994, 11.53], [6.522, 4.073, 7.906], [7.016, 1.912, 6.293], [3.622, 9.763, 9.01], [6.17, 6.789, 7.952], [6.668, 10.05, 10.714], [5.922, 2.996, 6.815], [5.887, 7.631, 6.579], [6.491, 1.053, 10.111], [8.675, 8.676, 6.927], [2.685, 0.362, 13.869], [8.685, 10.321, 6.976], [10.335, 2.891, 11.211], [0.257, 4.085, 6.118], [2.465, 3.141, 6.742], [0.41, 5.367, 10.636], [2.119, 8.528, 7.261], [7.323, 1.287, 8.742], [10.026, 3.853, 7.571], [3.101, 0.407, 6.675], [5.366, 3.873, 5.555], [5.209, 6.244, 11.215], [0.922, 7.451, 7.324], [9.911, 3.335, 12.752], [4.873, 1.296, 10.111], [9.201, 5.213, 7.972], [5.358, 4.474, 13.578], [5.572, 5.234, 10.011], [3.167, 1.871, 7.423], [7.318, 8.254, 6.089], [10.122, 1.944, 22.968], [8.768, 8.948, 24.429], [3.517, 5.444, 24.439], [8.767, 5.444, 24.43], [10.135, 5.443, 22.962], [7.466, 3.692, 24.068], [10.135, 8.946, 22.96], [7.685, 5.348, 20.315], [5.247, 9.088, 20.812], [4.916, 7.255, 19.119], [2.22, 7.194, 24.069], [7.472, 7.195, 24.06], [6.68, 1.716, 16.784], [8.709, 0.208, 22.478], [6.318, 1.946, 24.497], [5.794, 3.822, 16.957], [6.539, 7.23, 20.324], [3.459, 3.687, 22.488], [2.782, 3.449, 19.386], [2.213, 0.196, 24.076], [2.753, 8.702, 17.378], [2.463, 8.766, 20.235], [2.77, 0.515, 19.096], [5.251, 1.941, 20.91], [4.062, 9.124, 18.926], [1.065, 1.944, 24.498], [5.988, 3.692, 22.684], [3.88, 5.302, 19.391], [1.274, 0.016, 20.427], [4.883, 5.445, 22.966], [0.739, 3.692, 22.686], [6.327, 5.45, 24.488], [7.732, 8.978, 20.582], [7.731, 2.016, 20.064], [3.471, 7.197, 22.484], [5.987, 0.198, 22.684], [4.871, 1.946, 22.975], [5.314, 9.368, 17.035], [4.136, 2.01, 18.972], [2.368, 5.431, 20.902], [6.328, 8.943, 24.49], [5.466, 3.687, 19.059], [5.998, 7.196, 22.672], [8.282, 7.263, 15.044], [7.466, 0.197, 24.067], [5.27, 5.436, 20.914], [4.882, 8.946, 22.968], [9.188, 8.836, 19.101], [3.509, 1.947, 24.457], [1.306, 7.078, 20.398], [8.71, 3.686, 22.48], [6.701, 3.648, 20.656], [1.076, 5.448, 24.493], [10.336, 7.181, 19.014], [3.516, 8.948, 24.44], [0.552, 1.901, 20.868], [0.739, 0.199, 22.685], [3.458, 0.208, 22.489], [1.082, 3.822, 20.435], [7.409, 9.817, 15.682], [2.214, 3.692, 24.075], [8.759, 1.946, 24.448], [4.261, 2.469, 17.081], [0.75, 7.195, 22.675], [7.724, 4.245, 17.729], [8.722, 7.197, 22.475], [6.669, 0.222, 20.495], [9.085, 5.529, 18.812], [7.794, 7.28, 18.691], [1.075, 8.942, 24.491], [10.333, 5.458, 20.842], [10.452, 8.947, 20.866], [5.669, 4.724, 15.116], [2.499, 2.41, 14.658], [8.575, 9.944, 13.694], [6.106, 7.882, 15.04], [4.414, 5.259, 17.393], [0.631, 7.614, 14.7], [6.639, -0.007, 17.054], [7.799, -0.221, 18.378], [2.283, 6.359, 18.678], [2.681, 6.543, 16.553], [5.393, 0.331, 18.924], [10.336, 3.893, 18.853], [5.656, 7.726, 10.886], [9.801, 8.681, 16.876], [9.903, 5.944, 16.766], [1.28, -0.329, 16.827], [9.741, 7.314, 15.839], [10.629, -0.133, 18.794], [8.941, 2.235, 17.971]]}, "run_times": ["melt and quench of 2 cells with the learned potential PET-MAD, 64 runs (163 atoms): 3,244 to 5,828 s each on 4 vCPUs (AMD EPYC, Intel Xeon).", "r²SCAN relaxation, 127 runs (163 atoms): 108 to 819 s each on 16 vCPUs (AMD EPYC, Intel Xeon).", "HSE06 single point, 4 runs (163 atoms): 756 to 891 s each on 16 vCPUs (AMD EPYC)."]}